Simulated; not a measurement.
{"formula": "Bi1.917Eu0.083Te3", "space_group": "R-3m", "property": "random alloy", "of": {"alloy": "(Bi1-xEux)2Te3", "x": 0.042}, "method": {"name": "r²SCAN+rVV10 on a special quasirandom cell of 60 atoms, at 0 K and without the entropy of mixing", "program": "The DFT code, and icet 4.0 for the arrangement", "known_error": "We have no test on such alloys, and in our tests on eight alloys of two metals, the mixing energy missed the measured or fitted one by 17 meV per atom on average, and by 48 in Cu–Au."}, "notes": ["In our tests two codes' mixing energies differed by up to 1.3 meV per atom, which here would be 0.08 eV in the interaction parameter.", "The cell holds a single Eu atom, so it shows an isolated impurity and no clusters.", "The distances are means over each shared site's 6 nearest atoms.", "r²SCAN puts Eu's filled 4f levels too high, which narrows the gap of a compound of divalent Eu or closes it, and its volume can be 5% too small. It also binds trivalent Eu too weakly, by about 0.6 eV for each Eu atom beyond its usual error, in our test against measurement."], "structure": {"cell": {"a": 4.395, "c": 31.388}, "sites": [[{"Bi": 0.958, "Eu": 0.042}, "6c", 0, 0, 0.3986], ["Te", "3a", 0, 0, 0], ["Te", "6c", 0, 0, 0.2135]], "relaxed_in": "r²SCAN+rVV10", "starting_structure": "one between the relaxed Bi2Te3 and Eu2Te3, both begun in the structure of Bi2Te3, which is a measured one from the Crystallography Open Database"}, "values": {"mixing_energy_meV_per_atom": -1.2, "interaction_parameter_eV_per_shared_site": -0.073, "formation_energy_eV_per_atom": -0.316, "net_spin_moment_μB_per_atom": 0.11, "mean_sizes_of_spin_moments_in_atomic_spheres_μB": {"Eu": 6.64}, "density_g_per_cm3": 7.55, "volume_Å3_per_atom": 35.01, "volume_above_vegards_law_percent": -0.3, "mean_nearest_neighbour_distances_Å": {"Bi–Te": 3.16, "Eu–Te": 3.19}}, "ground_state": {"method": "r²SCAN+rVV10", "program": "dft", "energy_above_hull_meV_per_atom": 7}, "notes_on_the_results": {"notes": ["The cell has no gap in r²SCAN+rVV10, so HSE06 wasn't run.", "Among measured and predicted phases the hull is of another form of Bi2Te3 (R-3m), EuTe2 (P4/nmm) and EuTe (Fm-3m), and lies 8 meV per atom below the end members in this structure, from which the mixing energy is taken.", "The mixing energy takes the end members on the cell's own k-points, and would be −1.9 meV per atom with them on their usual meshes. In our tests on small cells of metals, the k-points left errors of up to 4 meV per atom in the mixing energy.", "The cell's spins were started in the antiferromagnetic order that was found for Eu2Te3. No other start was tried, so a lower state may exist, and a real alloy's spins may be disordered. The mixing energy is taken from each end member's own lowest state, which for Bi2Te3 has no moments.", "One atom has most of the cell's spin, so the net moment is an isolated impurity's, and tells of no order.", "The structure is the supercell's average, in Bi2Te3's symmetry, and the atoms lie up to 0.15 Å from its sites. A learned potential took the relaxation's first steps, and DFT finished it.", "The formation energy is relative to rhombohedral Bi, distorted bcc Eu (antiferromagnetic in r²SCAN+rVV10) and trigonal Te."]}, "run_times": {"this_property": ["r²SCAN+rVV10 single point, 3 runs (5 atoms): from 4 s (100 k-points) to 9 s (64 k-points, spin-polarised) on 4 vCPUs, summing to 18 s.", "r²SCAN+rVV10 relaxation, 4 runs (5 atoms): from 3 s (64 k-points, 2 steps) to 19 s (338 k-points, 6 steps) on 4 vCPUs, summing to 34 s.", "r²SCAN+rVV10 single point with band energies, 2 runs (5 atoms, 144 k-points): 6 s (bands at 23 k-points) and 8 s (bands at 94 k-points) on 4 vCPUs (AMD EPYC).", "r²SCAN+rVV10+SOC single point with band energies (5 atoms, 100 k-points, bands at 6 k-points): 7 s on 4 vCPUs (AMD EPYC).", "r²SCAN+rVV10+SOC single point with band energies (5 atoms, 100 k-points, with a search for the band edges over many further k-points): 13 s on 16 vCPUs (AMD EPYC).", "The learned potential PET-OMat, first guess at the structure, which DFT may not use (5 atoms): 7 s on 4 vCPUs (Intel Xeon).", "r²SCAN+rVV10 single point, 15 runs (spin-polarised): from 9 s (5 atoms, 100 k-points, light settings) to 32 s (5 atoms, 242 k-points, light settings) on 4 vCPUs (Intel Xeon), summing to 4.9 min.", "r²SCAN+rVV10 single point, 15 runs: from 8 s (10 atoms, 121 k-points, spin-polarised, light settings) to 14 min (60 atoms, 48 k-points, spin-polarised) on 16 vCPUs, summing to 20 min.", "r²SCAN+rVV10 relaxation, 5 runs (spin-polarised): from 10 s (10 atoms, 289 k-points, 2 steps) to 14 min (60 atoms, 24 k-points, 6 steps) on 16 vCPUs, summing to 15 min.", "r²SCAN+rVV10 relaxation, 2 runs (5 atoms, spin-polarised): 27 s (64 k-points, 7 steps) and 28 s (100 k-points, 4 steps) on 4 vCPUs (Intel Xeon).", "r²SCAN+rVV10 single point with band energies (10 atoms, 289 k-points, bands at 88 k-points, spin-polarised): 48 s on 16 vCPUs (Intel Xeon).", "The learned potential PET-OMat, relaxations of the shaken end members, with the choice of their supercell (60 atoms): 51 s on 4 vCPUs (Intel Xeon).", "icet and the learned potential PET-OMat, search for a special quasirandom structure, and its relaxation to start DFT from (60 atoms): 22 s on 4 vCPUs (Intel Xeon).", "Together these used 10 vCPU-hours.", "Of these, the runs added for a random alloy's supercell (methods run: r²SCAN+rVV10, a learned potential) used 10 vCPU-hours.", "A calculation may also rest on runs that weren't added for it.", "Its runs, timed or not, include those on its pure end members."]}}